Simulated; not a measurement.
{"material": "monolayer PtSe₂ on MoSi₂(110)", "family": "contacts to monolayer semiconductors", "design": {"channel": "PtSe2", "contact": "MoSi2", "face": null}, "system": "monolayer PtSe₂ on MoSi₂(110)", "channel": "PtSe₂", "contact": "MoSi₂", "contact_structure": "C11b", "contact_face": "(110)", "method": "One unstrained sheet on a slab of the contact, relaxed in r²SCAN+rVV10 by our DFT code, with 0.1 eV of Gaussian smearing, from a structure that the learned potential PET-MAD had chosen and relaxed. The free sheet's HSE06 band edges, with spin–orbit shifts from r²SCAN in VASP, are placed by the electrostatic potential at the sheet's innermost atoms. The values are the cells' weighted mean.", "check_against_measurements": {"summary": "Against published spectra of 18 monolayers on clean conductors (such as those of Bruix et al.), hole barriers were 0.20 eV off (root mean square, and 0.64 at worst), and the change from one channel to another 0.13 eV off, while three monolayer transistors' electron barriers (Xing et al. and Liu et al.) were 0.16 to 0.63 eV under the calculated ones. The change from one contact to another is much less sure: in those spectra it was 0.23 eV off, no better than predicting no change (0.20), and in devices, mostly of thicker flakes that were calculated as one sheet, it was 0.34 eV off against 0.42, a gain that rests on one laboratory's series, with only 5 of 14 large calculated changes measured at half their size or more. One more measured contact gave no result, as its relaxation didn't settle. A later comparison, with one spectrum each of MoSSe, WSSe, PtTe₂, phosphorene, arsenene and PbI₂ (such as that of Sakano et al.), was worse: their hole barriers were 0.38 eV off (0.73 for phosphorene), and a change of channel 0.41 eV, against 0.73 for predicting none. Beyond those, only the dichalcogenides of Mo and W, PtSe₂, InSe and GaSe were compared. The other properties, the metallic compounds and most of the other contacts weren't.", "properties": {"electron barrier": {"bar": "missed, with an error of 0.23 eV in a change of contact in spectra, against 0.20 for predicting no change, though it met the bar in devices and, over all the spectra, for a change of channel", "least_change_taken_as_resolved": "0.45 eV"}, "hole barrier": {"bar": "missed, with an error of 0.23 eV in a change of contact in spectra, against 0.20 for predicting no change, though it met the bar in devices and, over all the spectra, for a change of channel", "least_change_taken_as_resolved": "0.45 eV"}}, "failed": {"a barrier's change between two contacts, against spectra": "an error in a change of 0.23 eV, against a bar of 0.40 and 0.20 for predicting no change, though it beat that against devices"}}, "limits": "This is an ideal, clean and static contact to an undoped sheet, unlike a metal that is evaporated straight onto one. The free sheet's edges are moved rigidly, which leaves out the contact's screening of the gap and the mixing of their states. Barriers read from transistors can be far lower. Only pure Fe, Co and Ni have spin, and no charge density wave is looked for. The sheet can shift one thin slab's work function by up to about 0.3 eV.", "caution": "Some of these results are doubtful; see the notes after them.", "definitions": "The electron barrier is the sheet's conduction edge less the Fermi level, and the hole barrier the Fermi level less its valence edge. The spacing is between the two facing planes of atoms. The work of separation parts the two without letting either relax.", "free_sheet": {"structure": "1T", "lattice_A": [3.684, 3.684], "ionisation_energy_eV": 5.874, "electron_affinity_eV": 4.133}, "values": {"electron_barrier_eV": 0.834, "hole_barrier_eV": 0.908, "work_function_of_slab_underside_eV": 4.109, "vacuum_level_change_on_adding_sheet_eV": 0.735, "rigid_work_of_separation_J_per_m2": 1.108, "spacing_between_outer_planes_A": 2.615}, "cells": [{"contact_thickness": "4 planes", "contact_strains": [-0.018, -0.0204], "area_A2": 152.83, "weight": 0.5, "values": {"electron_barrier_eV": 0.836, "hole_barrier_eV": 0.905, "work_function_of_slab_underside_eV": 4.119, "vacuum_level_change_on_adding_sheet_eV": 0.728, "rigid_work_of_separation_J_per_m2": 1.094, "spacing_between_outer_planes_A": 2.621}, "largest_force_eV_per_A": 0.039, "structure_from_learned_potential": {"cell_A": [[-3.684, 12.763, 0.0], [-9.211, -9.572, 0.0], [0.0, 0.0, 26.284]], "symbols": ["Pt", "Se", "Se", "Pt", "Se", "Se", "Pt", "Se", "Se", "Pt", "Se", "Se", "Pt", "Se", "Se", "Pt", "Se", "Se", "Pt", "Se", "Se", "Pt", "Se", "Se", "Pt", "Se", "Se", "Pt", "Se", "Se", "Pt", "Se", "Se", "Pt", "Se", "Se", "Pt", "Se", "Se", "Mo", "Mo", "Mo", "Mo", "Mo", "Mo", "Mo", "Mo", "Mo", "Si", "Si", "Si", "Si", "Si", "Si", "Si", "Si", "Si", "Si", "Si", "Si", "Si", "Si", "Si", "Si", "Si", "Si", "Mo", "Mo", "Mo", "Mo", "Mo", "Mo", "Mo", "Mo", "Mo", "Si", "Si", "Si", "Si", "Si", "Si", "Si", "Si", "Si", "Si", "Si", "Si", "Si", "Si", "Si", "Si", "Si", "Si", "Mo", "Mo", "Mo", "Mo", "Mo", "Mo", "Mo", "Mo", "Mo", "Si", "Si", "Si", "Si", "Si", "Si", "Si", "Si", "Si", "Si", "Si", "Si", "Si", "Si", "Si", "Si", "Si", "Si", "Mo", "Mo", "Mo", "Mo", "Mo", "Mo", "Mo", "Mo", "Mo", "Si", "Si", "Si", "Si", "Si", "Si", "Si", "Si", "Si", "Si", "Si", "Si", "Si", "Si", "Si", "Si", "Si", "Si"], "positions_A": [[-16.646, -5.234, 17.554], [-16.45, -3.13, 18.92], [-14.738, -4.256, 16.233], [-18.37, -2.017, 17.76], [-18.351, -0.003, 19.267], [-16.444, -0.858, 16.328], [-20.263, 1.065, 18.018], [-20.28, 3.25, 19.27], [-18.481, 2.058, 16.586], [-14.627, -2.113, 17.541], [-14.664, -0.082, 19.072], [-12.609, -1.067, 16.304], [-16.552, 1.103, 17.86], [-16.662, 3.264, 19.122], [-14.713, 2.146, 16.475], [-18.543, 4.244, 17.738], [-18.528, 6.45, 18.914], [-16.713, 5.084, 16.297], [-12.842, 1.032, 17.763], [-12.902, 3.188, 19.111], [-11.058, 2.136, 16.51], [-14.788, 4.232, 17.762], [-14.85, 6.364, 19.093], [-12.886, 5.314, 16.508], [-16.612, 7.342, 17.546], [-16.585, 9.439, 18.917], [-14.617, 8.284, 16.341], [-9.256, 1.072, 17.896], [-9.173, 3.302, 19.098], [-7.637, 2.153, 16.335], [-11.051, 4.317, 17.783], [-10.944, 6.423, 19.157], [-9.36, 5.559, 16.317], [-12.876, 7.408, 17.897], [-12.938, 9.528, 19.284], [-11.09, 8.581, 16.615], [-14.662, 10.54, 17.758], [-14.767, 12.655, 19.149], [-12.807, 11.702, 16.616], [-2.508, 8.532, 13.808], [-5.525, 5.32, 13.768], [-1.251, 4.322, 13.812], [-8.532, 2.12, 13.803], [-4.252, 1.113, 13.81], [-0.004, 0.006, 13.73], [-7.359, -2.13, 13.747], [-3.108, -3.247, 13.811], [-6.131, -6.45, 13.816], [-4.336, 10.306, 13.772], [-7.4, 7.051, 13.768], [-3.094, 6.08, 13.787], [-10.458, 3.858, 13.763], [-6.105, 2.86, 13.767], [-1.8, 1.826, 13.76], [-9.234, -0.335, 13.872], [-4.902, -1.399, 13.841], [-7.995, -4.61, 13.87], [-2.457, -0.722, 13.864], [-5.567, -3.948, 13.772], [-4.941, 7.787, 13.753], [-8.598, -7.093, 13.905], [-7.956, 4.57, 13.77], [-3.655, 3.592, 13.752], [-11.024, 1.421, 13.911], [-6.703, 0.341, 13.787], [-9.805, -2.786, 13.782], [-10.132, 0.532, 11.538], [-3.992, 6.913, 11.538], [-8.904, -3.723, 11.538], [-7.062, 3.723, 11.538], [-2.763, 2.659, 11.538], [-11.36, 4.786, 11.538], [-5.834, -0.532, 11.538], [-1.535, -1.595, 11.538], [-8.29, 7.977, 11.538], [-11.985, 2.315, 11.557], [-5.844, 8.696, 11.557], [-10.757, -1.94, 11.557], [-8.915, 5.505, 11.557], [-4.616, 4.442, 11.557], [-9.529, -6.194, 11.557], [-7.686, 1.251, 11.557], [-3.388, 0.187, 11.557], [-6.458, -3.003, 11.557], [-0.911, 0.876, 11.557], [-3.981, -2.315, 11.557], [-3.367, 9.385, 11.557], [-7.051, -5.505, 11.557], [-6.437, 6.194, 11.557], [-2.139, 5.131, 11.557], [-9.508, 3.003, 11.557], [-5.209, 1.94, 11.557], [-8.28, -1.251, 11.557], [-8.597, 2.127, 9.285], [-2.456, 8.509, 9.285], [-7.369, -2.127, 9.285], [-5.527, 5.318, 9.285], [-1.228, 4.254, 9.285], [-6.141, -6.382, 9.285], [-4.298, 1.064, 9.285], [0.0, 0.0, 9.285], [-3.07, -3.191, 9.285], [-10.45, 3.91, 9.255], [-4.309, 10.292, 9.255], [-9.222, -0.344, 9.255], [-7.379, 7.101, 9.255], [-3.081, 6.037, 9.255], [-7.994, -4.599, 9.255], [-6.151, 2.846, 9.255], [-1.853, 1.783, 9.255], [-4.923, -1.408, 9.255], [-8.586, -7.101, 9.255], [-2.446, -0.719, 9.255], [-11.043, 1.408, 9.255], [-5.516, -3.91, 9.255], [-4.902, 7.79, 9.255], [-9.815, -2.846, 9.255], [-7.972, 4.599, 9.255], [-3.674, 3.535, 9.255], [-6.744, 0.344, 9.255], [-7.062, 3.723, 7.079], [-10.132, 0.532, 7.079], [-5.834, -0.532, 7.079], [-3.992, 6.913, 7.079], [-8.904, -3.723, 7.079], [-4.606, -4.786, 7.079], [-2.763, 2.659, 7.079], [-7.676, -7.977, 7.079], [-1.535, -1.595, 7.079], [-8.915, 5.505, 7.0], [-11.985, 2.315, 7.0], [-7.686, 1.251, 7.0], [-5.844, 8.696, 7.0], [-10.757, -1.94, 7.0], [-6.458, -3.003, 7.0], [-4.616, 4.442, 7.0], [-9.529, -6.194, 7.0], [-3.388, 0.187, 7.0], [-7.051, -5.505, 7.0], [-0.911, 0.876, 7.0], [-9.508, 3.003, 7.0], [-3.981, -2.315, 7.0], [-3.367, 9.385, 7.0], [-8.28, -1.251, 7.0], [-6.437, 6.194, 7.0], [-2.139, 5.131, 7.0], [-5.209, 1.94, 7.0]]}, "structure_after_dft": {"cell_A": [[-3.684, 12.763, 0.0], [-9.211, -9.572, 0.0], [0.0, 0.0, 26.284]], "symbols": ["Pt", "Se", "Se", "Pt", "Se", "Se", "Pt", "Se", "Se", "Pt", "Se", "Se", "Pt", "Se", "Se", "Pt", "Se", "Se", "Pt", "Se", "Se", "Pt", "Se", "Se", "Pt", "Se", "Se", "Pt", "Se", "Se", "Pt", "Se", "Se", "Pt", "Se", "Se", "Pt", "Se", "Se", "Mo", "Mo", "Mo", "Mo", "Mo", "Mo", "Mo", "Mo", "Mo", "Si", "Si", "Si", "Si", "Si", "Si", "Si", "Si", "Si", "Si", "Si", "Si", "Si", "Si", "Si", "Si", "Si", "Si", "Mo", "Mo", "Mo", "Mo", "Mo", "Mo", "Mo", "Mo", "Mo", "Si", "Si", "Si", "Si", "Si", "Si", "Si", "Si", "Si", "Si", "Si", "Si", "Si", "Si", "Si", "Si", "Si", "Si", "Mo", "Mo", "Mo", "Mo", "Mo", "Mo", "Mo", "Mo", "Mo", "Si", "Si", "Si", "Si", "Si", "Si", "Si", "Si", "Si", "Si", "Si", "Si", "Si", "Si", "Si", "Si", "Si", "Si", "Mo", "Mo", "Mo", "Mo", "Mo", "Mo", "Mo", "Mo", "Mo", "Si", "Si", "Si", "Si", "Si", "Si", "Si", "Si", "Si", "Si", "Si", "Si", "Si", "Si", "Si", "Si", "Si", "Si"], "positions_A": [[-16.642, -5.235, 17.586], [-16.472, -3.125, 18.947], [-14.753, -4.241, 16.268], [-18.385, -2.024, 17.775], [-18.373, 0.004, 19.252], [-16.46, -0.828, 16.371], [-20.272, 1.092, 17.988], [-20.311, 3.275, 19.22], [-18.45, 2.082, 16.596], [-14.662, -2.107, 17.585], [-14.67, -0.06, 19.092], [-12.677, -1.05, 16.324], [-16.558, 1.125, 17.91], [-16.629, 3.308, 19.141], [-14.775, 2.199, 16.469], [-18.523, 4.274, 17.755], [-18.535, 6.458, 18.938], [-16.712, 5.136, 16.323], [-12.889, 1.06, 17.754], [-12.919, 3.215, 19.103], [-11.12, 2.146, 16.452], [-14.786, 4.284, 17.763], [-14.827, 6.4, 19.092], [-12.868, 5.356, 16.476], [-16.626, 7.389, 17.587], [-16.581, 9.475, 18.938], [-14.643, 8.314, 16.358], [-9.29, 1.082, 17.859], [-9.204, 3.295, 19.081], [-7.65, 2.159, 16.348], [-11.062, 4.318, 17.773], [-10.971, 6.422, 19.149], [-9.346, 5.548, 16.345], [-12.882, 7.446, 17.886], [-12.952, 9.577, 19.237], [-11.08, 8.588, 16.599], [-14.698, 10.589, 17.746], [-14.818, 12.705, 19.126], [-12.838, 11.723, 16.563], [-2.524, 8.522, 13.806], [-5.527, 5.318, 13.764], [-1.262, 4.311, 13.798], [-8.528, 2.134, 13.797], [-4.258, 1.11, 13.81], [0.01, 0.004, 13.737], [-7.368, -2.129, 13.718], [-3.107, -3.255, 13.812], [-6.12, -6.438, 13.812], [-4.34, 10.309, 13.771], [-7.409, 7.06, 13.75], [-3.092, 6.073, 13.769], [-10.461, 3.863, 13.76], [-6.107, 2.847, 13.748], [-1.795, 1.805, 13.76], [-9.25, -0.335, 13.937], [-4.923, -1.396, 13.868], [-8.0, -4.6, 13.871], [-2.445, -0.74, 13.941], [-5.571, -3.936, 13.769], [-4.946, 7.788, 13.737], [-8.596, -7.101, 13.942], [-7.96, 4.573, 13.747], [-3.654, 3.574, 13.742], [-11.002, 1.421, 13.92], [-6.718, 0.325, 13.775], [-9.806, -2.797, 13.764], [-10.132, 0.532, 11.534], [-3.992, 6.913, 11.534], [-8.904, -3.723, 11.534], [-7.062, 3.723, 11.534], [-2.763, 2.659, 11.534], [-11.36, 4.786, 11.534], [-5.834, -0.532, 11.534], [-1.535, -1.595, 11.534], [-8.29, 7.977, 11.534], [-11.985, 2.315, 11.557], [-5.844, 8.696, 11.557], [-10.757, -1.94, 11.557], [-8.915, 5.505, 11.557], [-4.616, 4.442, 11.557], [-9.529, -6.194, 11.557], [-7.686, 1.251, 11.557], [-3.388, 0.187, 11.557], [-6.458, -3.003, 11.557], [-0.911, 0.876, 11.557], [-3.981, -2.315, 11.557], [-3.367, 9.385, 11.557], [-7.051, -5.505, 11.557], [-6.437, 6.194, 11.557], [-2.139, 5.131, 11.557], [-9.508, 3.003, 11.557], [-5.209, 1.94, 11.557], [-8.28, -1.251, 11.557], [-8.597, 2.127, 9.285], [-2.456, 8.509, 9.285], [-7.369, -2.127, 9.285], [-5.527, 5.318, 9.285], [-1.228, 4.254, 9.285], [-6.141, -6.382, 9.285], [-4.298, 1.064, 9.285], [0.0, 0.0, 9.285], [-3.07, -3.191, 9.285], [-10.45, 3.91, 9.253], [-4.309, 10.292, 9.253], [-9.222, -0.344, 9.253], [-7.379, 7.101, 9.253], [-3.081, 6.037, 9.253], [-7.994, -4.599, 9.253], [-6.151, 2.846, 9.253], [-1.853, 1.783, 9.253], [-4.923, -1.408, 9.253], [-8.586, -7.101, 9.253], [-2.446, -0.719, 9.253], [-11.043, 1.408, 9.253], [-5.516, -3.91, 9.253], [-4.902, 7.79, 9.253], [-9.815, -2.846, 9.253], [-7.972, 4.599, 9.253], [-3.674, 3.535, 9.253], [-6.744, 0.344, 9.253], [-7.062, 3.723, 7.068], [-10.132, 0.532, 7.068], [-5.834, -0.532, 7.068], [-3.992, 6.913, 7.068], [-8.904, -3.723, 7.068], [-4.606, -4.786, 7.068], [-2.763, 2.659, 7.068], [-7.676, -7.977, 7.068], [-1.535, -1.595, 7.068], [-8.915, 5.505, 7.01], [-11.985, 2.315, 7.01], [-7.686, 1.251, 7.01], [-5.844, 8.696, 7.01], [-10.757, -1.94, 7.01], [-6.458, -3.003, 7.01], [-4.616, 4.442, 7.01], [-9.529, -6.194, 7.01], [-3.388, 0.187, 7.01], [-7.051, -5.505, 7.01], [-0.911, 0.876, 7.01], [-9.508, 3.003, 7.01], [-3.981, -2.315, 7.01], [-3.367, 9.385, 7.01], [-8.28, -1.251, 7.01], [-6.437, 6.194, 7.01], [-2.139, 5.131, 7.01], [-5.209, 1.94, 7.01]]}}, {"contact_thickness": "5 planes", "contact_strains": [-0.018, -0.0204], "area_A2": 152.83, "weight": 0.5, "values": {"electron_barrier_eV": 0.831, "hole_barrier_eV": 0.911, "work_function_of_slab_underside_eV": 4.099, "vacuum_level_change_on_adding_sheet_eV": 0.742, "rigid_work_of_separation_J_per_m2": 1.122, "spacing_between_outer_planes_A": 2.609}, "largest_force_eV_per_A": 0.021, "structure_from_learned_potential": {"cell_A": [[-3.684, 12.763, 0.0], [-9.211, -9.572, 0.0], [0.0, 0.0, 28.573]], "symbols": ["Pt", "Se", "Se", "Pt", "Se", "Se", "Pt", "Se", "Se", "Pt", "Se", "Se", "Pt", "Se", "Se", "Pt", "Se", "Se", "Pt", "Se", "Se", "Pt", "Se", "Se", "Pt", "Se", "Se", "Pt", "Se", "Se", "Pt", "Se", "Se", "Pt", "Se", "Se", "Pt", "Se", "Se", "Mo", "Mo", "Mo", "Mo", "Mo", "Mo", "Mo", "Mo", "Mo", "Si", "Si", "Si", "Si", "Si", "Si", "Si", "Si", "Si", "Si", "Si", "Si", "Si", "Si", "Si", "Si", "Si", "Si", "Mo", "Mo", "Mo", "Mo", "Mo", "Mo", "Mo", "Mo", "Mo", "Si", "Si", "Si", "Si", "Si", "Si", "Si", "Si", "Si", "Si", "Si", "Si", "Si", "Si", "Si", "Si", "Si", "Si", "Mo", "Mo", "Mo", "Mo", "Mo", "Mo", "Mo", "Mo", "Mo", "Si", "Si", "Si", "Si", "Si", "Si", "Si", "Si", "Si", "Si", "Si", "Si", "Si", "Si", "Si", "Si", "Si", "Si", "Mo", "Mo", "Mo", "Mo", "Mo", "Mo", "Mo", "Mo", "Mo", "Si", "Si", "Si", "Si", "Si", "Si", "Si", "Si", "Si", "Si", "Si", "Si", "Si", "Si", "Si", "Si", "Si", "Si", "Mo", "Mo", "Mo", "Mo", "Mo", "Mo", "Mo", "Mo", "Mo", "Si", "Si", "Si", "Si", "Si", "Si", "Si", "Si", "Si", "Si", "Si", "Si", "Si", "Si", "Si", "Si", "Si", "Si"], "positions_A": [[-13.573, -2.042, 19.841], [-13.377, 0.061, 21.206], [-11.666, -1.065, 18.517], [-15.296, 1.176, 20.047], [-15.281, 3.188, 21.556], [-13.371, 2.336, 18.617], [-17.191, 4.258, 20.308], [-17.206, 6.443, 21.56], [-15.405, 5.248, 18.88], [-11.553, 1.079, 19.828], [-11.59, 3.108, 21.362], [-9.537, 2.126, 18.593], [-13.478, 4.295, 20.154], [-13.585, 6.457, 21.414], [-11.643, 5.339, 18.768], [-15.469, 7.434, 20.029], [-15.454, 9.642, 21.201], [-13.642, 8.274, 18.584], [-9.769, 4.225, 20.054], [-9.829, 6.384, 21.401], [-7.985, 5.327, 18.802], [-11.714, 7.426, 20.05], [-11.778, 9.556, 21.38], [-9.811, 8.509, 18.797], [-13.54, 10.534, 19.831], [-13.513, 12.63, 21.202], [-11.544, 11.476, 18.627], [-6.183, 4.264, 20.186], [-6.1, 6.495, 21.388], [-4.565, 5.343, 18.623], [-7.977, 7.51, 20.071], [-7.87, 9.616, 21.445], [-6.286, 8.752, 18.604], [-9.802, 10.601, 20.184], [-9.866, 12.72, 21.573], [-8.017, 11.774, 18.904], [-11.589, 13.732, 20.046], [-11.695, 15.846, 21.44], [-9.735, 14.896, 18.906], [-2.455, 8.51, 16.048], [-5.462, 5.311, 16.084], [-1.181, 4.302, 16.089], [-8.649, 2.15, 16.089], [-4.288, 1.06, 16.027], [-0.038, -0.055, 16.091], [-7.392, -2.061, 16.092], [-3.06, -3.258, 16.096], [-6.145, -6.376, 16.011], [-4.33, 10.242, 16.059], [-7.389, 7.049, 16.052], [-3.035, 6.05, 16.057], [-10.478, 3.925, 16.063], [-6.165, 2.856, 16.169], [-1.833, 1.793, 16.136], [-9.235, -0.301, 16.078], [-4.924, -1.418, 16.168], [-7.941, -4.556, 16.05], [-2.496, -0.758, 16.063], [-5.528, -3.903, 16.203], [-4.885, 7.76, 16.06], [-8.597, -7.106, 16.16], [-7.952, 4.612, 16.212], [-3.632, 3.53, 16.08], [-11.082, 1.406, 16.043], [-6.734, 0.405, 16.072], [-9.795, -2.79, 16.042], [-10.132, 0.532, 13.815], [-3.992, 6.913, 13.815], [-8.904, -3.723, 13.815], [-7.062, 3.723, 13.815], [-2.763, 2.659, 13.815], [-11.36, 4.786, 13.815], [-5.834, -0.532, 13.815], [-1.535, -1.595, 13.815], [-8.29, 7.977, 13.815], [-11.985, 2.315, 13.843], [-5.844, 8.696, 13.843], [-10.757, -1.94, 13.843], [-8.915, 5.505, 13.843], [-4.616, 4.442, 13.843], [-9.529, -6.194, 13.843], [-7.686, 1.251, 13.843], [-3.388, 0.187, 13.843], [-6.458, -3.003, 13.843], [-0.911, 0.876, 13.843], [-3.981, -2.315, 13.843], [-3.367, 9.385, 13.843], [-7.051, -5.505, 13.843], [-6.437, 6.194, 13.843], [-2.139, 5.131, 13.843], [-9.508, 3.003, 13.843], [-5.209, 1.94, 13.843], [-8.28, -1.251, 13.843], [-8.597, 2.127, 11.56], [-2.456, 8.509, 11.56], [-7.369, -2.127, 11.56], [-5.527, 5.318, 11.56], [-1.228, 4.254, 11.56], [-6.141, -6.382, 11.56], [-4.298, 1.064, 11.56], [0.0, 0.0, 11.56], [-3.07, -3.191, 11.56], [-10.45, 3.91, 11.55], [-4.309, 10.292, 11.55], [-9.222, -0.344, 11.55], [-7.379, 7.101, 11.55], [-3.081, 6.037, 11.55], [-7.994, -4.599, 11.55], [-6.151, 2.846, 11.55], [-1.853, 1.783, 11.55], [-4.923, -1.408, 11.55], [-8.586, -7.101, 11.55], [-2.446, -0.719, 11.55], [-11.043, 1.408, 11.55], [-5.516, -3.91, 11.55], [-4.902, 7.79, 11.55], [-9.815, -2.846, 11.55], [-7.972, 4.599, 11.55], [-3.674, 3.535, 11.55], [-6.744, 0.344, 11.55], [-7.062, 3.723, 9.298], [-10.132, 0.532, 9.298], [-5.834, -0.532, 9.298], [-3.992, 6.913, 9.298], [-8.904, -3.723, 9.298], [-4.606, -4.786, 9.298], [-2.763, 2.659, 9.298], [-7.676, -7.977, 9.298], [-1.535, -1.595, 9.298], [-8.915, 5.505, 9.264], [-11.985, 2.315, 9.264], [-7.686, 1.251, 9.264], [-5.844, 8.696, 9.264], [-10.757, -1.94, 9.264], [-6.458, -3.003, 9.264], [-4.616, 4.442, 9.264], [-9.529, -6.194, 9.264], [-3.388, 0.187, 9.264], [-7.051, -5.505, 9.264], [-0.911, 0.876, 9.264], [-9.508, 3.003, 9.264], [-3.981, -2.315, 9.264], [-3.367, 9.385, 9.264], [-8.28, -1.251, 9.264], [-6.437, 6.194, 9.264], [-2.139, 5.131, 9.264], [-5.209, 1.94, 9.264], [-5.527, 5.318, 7.089], [-8.597, 2.127, 7.089], [-4.298, 1.064, 7.089], [-2.456, 8.509, 7.089], [-7.369, -2.127, 7.089], [-3.07, -3.191, 7.089], [-1.228, 4.254, 7.089], [-6.141, -6.382, 7.089], [0.0, 0.0, 7.089], [-7.379, 7.101, 7.0], [-10.45, 3.91, 7.0], [-6.151, 2.846, 7.0], [-4.309, 10.292, 7.0], [-9.222, -0.344, 7.0], [-4.923, -1.408, 7.0], [-3.081, 6.037, 7.0], [-7.994, -4.599, 7.0], [-1.853, 1.783, 7.0], [-5.516, -3.91, 7.0], [-8.586, -7.101, 7.0], [-7.972, 4.599, 7.0], [-2.446, -0.719, 7.0], [-11.043, 1.408, 7.0], [-6.744, 0.344, 7.0], [-4.902, 7.79, 7.0], [-9.815, -2.846, 7.0], [-3.674, 3.535, 7.0]]}, "structure_after_dft": {"cell_A": [[-3.684, 12.763, 0.0], [-9.211, -9.572, 0.0], [0.0, 0.0, 28.573]], "symbols": ["Pt", "Se", "Se", "Pt", "Se", "Se", "Pt", "Se", "Se", "Pt", "Se", "Se", "Pt", "Se", "Se", "Pt", "Se", "Se", "Pt", "Se", "Se", "Pt", "Se", "Se", "Pt", "Se", "Se", "Pt", "Se", "Se", "Pt", "Se", "Se", "Pt", "Se", "Se", "Pt", "Se", "Se", "Mo", "Mo", "Mo", "Mo", "Mo", "Mo", "Mo", "Mo", "Mo", "Si", "Si", "Si", "Si", "Si", "Si", "Si", "Si", "Si", "Si", "Si", "Si", "Si", "Si", "Si", "Si", "Si", "Si", "Mo", "Mo", "Mo", "Mo", "Mo", "Mo", "Mo", "Mo", "Mo", "Si", "Si", "Si", "Si", "Si", "Si", "Si", "Si", "Si", "Si", "Si", "Si", "Si", "Si", "Si", "Si", "Si", "Si", "Mo", "Mo", "Mo", "Mo", "Mo", "Mo", "Mo", "Mo", "Mo", "Si", "Si", "Si", "Si", "Si", "Si", "Si", "Si", "Si", "Si", "Si", "Si", "Si", "Si", "Si", "Si", "Si", "Si", "Mo", "Mo", "Mo", "Mo", "Mo", "Mo", "Mo", "Mo", "Mo", "Si", "Si", "Si", "Si", "Si", "Si", "Si", "Si", "Si", "Si", "Si", "Si", "Si", "Si", "Si", "Si", "Si", "Si", "Mo", "Mo", "Mo", "Mo", "Mo", "Mo", "Mo", "Mo", "Mo", "Si", "Si", "Si", "Si", "Si", "Si", "Si", "Si", "Si", "Si", "Si", "Si", "Si", "Si", "Si", "Si", "Si", "Si"], "positions_A": [[-13.574, -2.034, 19.863], [-13.406, 0.075, 21.227], [-11.684, -1.043, 18.548], [-15.318, 1.174, 20.05], [-15.308, 3.198, 21.531], [-13.393, 2.369, 18.651], [-17.203, 4.291, 20.265], [-17.233, 6.472, 21.5], [-15.382, 5.279, 18.871], [-11.594, 1.091, 19.862], [-11.601, 3.14, 21.368], [-9.609, 2.147, 18.602], [-13.491, 4.323, 20.185], [-13.557, 6.505, 21.413], [-11.707, 5.397, 18.735], [-15.454, 7.473, 20.03], [-15.471, 9.658, 21.218], [-13.645, 8.336, 18.597], [-9.822, 4.257, 20.026], [-9.852, 6.415, 21.371], [-8.054, 5.343, 18.723], [-11.72, 7.482, 20.029], [-11.759, 9.593, 21.367], [-9.796, 8.555, 18.746], [-13.561, 10.586, 19.865], [-13.513, 12.674, 21.218], [-11.576, 11.511, 18.636], [-6.222, 4.283, 20.142], [-6.136, 6.496, 21.36], [-4.582, 5.359, 18.628], [-7.992, 7.52, 20.047], [-7.908, 9.62, 21.424], [-6.277, 8.748, 18.622], [-9.814, 10.645, 20.163], [-9.885, 12.781, 21.516], [-8.014, 11.79, 18.873], [-11.631, 13.792, 20.026], [-11.749, 15.909, 21.404], [-9.77, 14.927, 18.842], [-2.456, 8.51, 16.047], [-5.456, 5.325, 16.08], [-1.189, 4.301, 16.091], [-8.665, 2.14, 16.087], [-4.298, 1.06, 16.003], [-0.038, -0.064, 16.095], [-7.403, -2.071, 16.08], [-3.048, -3.247, 16.093], [-6.132, -6.376, 16.02], [-4.336, 10.251, 16.037], [-7.391, 7.053, 16.046], [-3.036, 6.038, 16.036], [-10.478, 3.93, 16.058], [-6.176, 2.854, 16.235], [-1.852, 1.795, 16.164], [-9.23, -0.308, 16.058], [-4.929, -1.411, 16.165], [-7.936, -4.578, 16.048], [-2.501, -0.743, 16.055], [-5.527, -3.908, 16.246], [-4.891, 7.764, 16.034], [-8.588, -7.118, 16.239], [-7.933, 4.612, 16.216], [-3.649, 3.516, 16.062], [-11.088, 1.41, 16.023], [-6.737, 0.395, 16.054], [-9.795, -2.806, 16.031], [-10.132, 0.532, 13.818], [-3.992, 6.913, 13.818], [-8.904, -3.723, 13.818], [-7.062, 3.723, 13.818], [-2.763, 2.659, 13.818], [-11.36, 4.786, 13.818], [-5.834, -0.532, 13.818], [-1.535, -1.595, 13.818], [-8.29, 7.977, 13.818], [-11.985, 2.315, 13.841], [-5.844, 8.696, 13.841], [-10.757, -1.94, 13.841], [-8.915, 5.505, 13.841], [-4.616, 4.442, 13.841], [-9.529, -6.194, 13.841], [-7.686, 1.251, 13.841], [-3.388, 0.187, 13.841], [-6.458, -3.003, 13.841], [-0.911, 0.876, 13.841], [-3.981, -2.315, 13.841], [-3.367, 9.385, 13.841], [-7.051, -5.505, 13.841], [-6.437, 6.194, 13.841], [-2.139, 5.131, 13.841], [-9.508, 3.003, 13.841], [-5.209, 1.94, 13.841], [-8.28, -1.251, 13.841], [-8.597, 2.127, 11.556], [-2.456, 8.509, 11.556], [-7.369, -2.127, 11.556], [-5.527, 5.318, 11.556], [-1.228, 4.254, 11.556], [-6.141, -6.382, 11.556], [-4.298, 1.064, 11.556], [0.0, 0.0, 11.556], [-3.07, -3.191, 11.556], [-10.45, 3.91, 11.556], [-4.309, 10.292, 11.556], [-9.222, -0.344, 11.556], [-7.379, 7.101, 11.556], [-3.081, 6.037, 11.556], [-7.994, -4.599, 11.556], [-6.151, 2.846, 11.556], [-1.853, 1.783, 11.556], [-4.923, -1.408, 11.556], [-8.586, -7.101, 11.556], [-2.446, -0.719, 11.556], [-11.043, 1.408, 11.556], [-5.516, -3.91, 11.556], [-4.902, 7.79, 11.556], [-9.815, -2.846, 11.556], [-7.972, 4.599, 11.556], [-3.674, 3.535, 11.556], [-6.744, 0.344, 11.556], [-7.062, 3.723, 9.298], [-10.132, 0.532, 9.298], [-5.834, -0.532, 9.298], [-3.992, 6.913, 9.298], [-8.904, -3.723, 9.298], [-4.606, -4.786, 9.298], [-2.763, 2.659, 9.298], [-7.676, -7.977, 9.298], [-1.535, -1.595, 9.298], [-8.915, 5.505, 9.267], [-11.985, 2.315, 9.267], [-7.686, 1.251, 9.267], [-5.844, 8.696, 9.267], [-10.757, -1.94, 9.267], [-6.458, -3.003, 9.267], [-4.616, 4.442, 9.267], [-9.529, -6.194, 9.267], [-3.388, 0.187, 9.267], [-7.051, -5.505, 9.267], [-0.911, 0.876, 9.267], [-9.508, 3.003, 9.267], [-3.981, -2.315, 9.267], [-3.367, 9.385, 9.267], [-8.28, -1.251, 9.267], [-6.437, 6.194, 9.267], [-2.139, 5.131, 9.267], [-5.209, 1.94, 9.267], [-5.527, 5.318, 7.086], [-8.597, 2.127, 7.086], [-4.298, 1.064, 7.086], [-2.456, 8.509, 7.086], [-7.369, -2.127, 7.086], [-3.07, -3.191, 7.086], [-1.228, 4.254, 7.086], [-6.141, -6.382, 7.086], [0.0, 0.0, 7.086], [-7.379, 7.101, 7.019], [-10.45, 3.91, 7.019], [-6.151, 2.846, 7.019], [-4.309, 10.292, 7.019], [-9.222, -0.344, 7.019], [-4.923, -1.408, 7.019], [-3.081, 6.037, 7.019], [-7.994, -4.599, 7.019], [-1.853, 1.783, 7.019], [-5.516, -3.91, 7.019], [-8.586, -7.101, 7.019], [-7.972, 4.599, 7.019], [-2.446, -0.719, 7.019], [-11.043, 1.408, 7.019], [-6.744, 0.344, 7.019], [-4.902, 7.79, 7.019], [-9.815, -2.846, 7.019], [-3.674, 3.535, 7.019]]}}], "notes_on_the_results": {"notes": ["the sheet is chemically bound, by over 1 J/m², so mixed states may lie in its gap, and the barriers only say where the free sheet's edges would lie"]}, "run_times": ["starting structure from the learned potential PET-MAD, 2 runs (147 to 174 atoms): 84 to 107 s each on 16 vCPUs (AMD EPYC, Intel Xeon).", "r²SCAN+rVV10 relaxation in our DFT code, 2 runs (147 to 174 atoms): 489 to 892 s each on 60 vCPUs (AMD EPYC).", "r²SCAN+rVV10 single point in our DFT code, 2 runs (147 to 174 atoms): 605 to 923 s each on 60 vCPUs (AMD EPYC, Intel Xeon).", "r²SCAN+rVV10 single points on the whole and its two parts in our DFT code, 2 runs (147 to 174 atoms): 184 to 308 s each on 60 vCPUs (AMD EPYC)."]}